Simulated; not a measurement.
{"formula": "V2Br5Cl", "space_group": "P1", "property": "refractive index and optical absorption", "method": {"name": "r²SCAN+U+rVV10 by independent particles, moved to HSE06's gap, without excitons, local fields, phonons or spin–orbit coupling", "program": "dft", "known_error": "We have no test on magnets, and in our tests on 54 other crystals with direct gaps over 1.2 eV, it missed the refractive index measured below the gap by 3% on average."}, "notes": ["In a magnet one shift for all transitions is crude, and those within an ion's own shell, which colour many such crystals, are missing. Local fields would lower the index and the absorption most for light polarised perpendicular to its chains.", "The onsets share the error of HSE06's gap. In our tests on 44 magnetic insulators of 3d metals, HSE06 missed the measured gap, mostly an edge of absorption, by 0.7 eV on average, and was usually too wide.", "The remaining notes are on the crystal's structure and ground state.", "In our tests on five chlorides and bromides, the gap in r²SCAN with a U was up to 1.5 eV too narrow.", "r²SCAN+U+rVV10 can choose the wrong magnetic order, or give one to a crystal that really has none.", "With a U, an order of the d orbitals can distort a crystal far more than it really does."], "structure": {"cell": {"a": 6.198, "b": 6.395, "c": 6.448, "alpha": 119.57, "beta": 90.33, "gamma": 90.51}, "sites": [["V", "1a", 0, 0, 0], ["V", "1a", 0.486, 0.0002, 0.0002], ["Br", "1a", 0.2376, 0.318, 0.3132], ["Br", "1a", 0.243, 0.0053, 0.687], ["Br", "1a", 0.7373, 0.3097, 0.9991], ["Br", "1a", 0.7419, 0.9948, 0.306], ["Br", "1a", 0.7495, 0.6891, 0.6941], ["Cl", "1a", 0.2483, 0.7095, 0.9997]], "relaxed_in": "r²SCAN+U+rVV10 (U = 1 eV on V)", "starting_structure": "a calculated one from the Open Quantum Materials Database"}, "values": {"refractive_index_at_long_wavelengths": 2.06, "electronic_permittivity": 4.23, "refractive_index_at_589_nm": 2.17, "refractive_index_at_589_nm_by_polarisation": {"at 31° from b": 2.06, "at 11° from c": 2.13, "at 26° from a": 2.32}, "birefringence_at_long_wavelengths": 0.191, "birefringence_at_589_nm": 0.258, "abbe_number": null, "onset_of_direct_absorption_at_1_per_μm_eV": 2.71, "onset_above_band_gap_eV": 0.15, "onset_of_direct_absorption_at_10_per_μm_eV": 2.86, "direct_absorption_at_589_nm_per_μm": 0, "efficiency_of_an_ideal_solar_cell_0.5_μm_thick_by_direct_absorption_percent": 8.4}, "ground_state": {"method": "r²SCAN+U+rVV10", "program": "dft", "energy_above_hull_meV_per_atom": 40, "magnetic_order": "antiferromagnetic"}, "notes_on_the_results": {"notes": ["Every transition is moved up by 1.28 eV, which makes the least direct gap 2.63 eV, as in HSE06. The band gap in HSE06 is 2.56 eV, and without phonons nothing is absorbed between the two.", "The transition across r²SCAN+U+rVV10's least direct gap is forbidden or nearly so: its Kane energy 2|p|²/m is under 0.01 eV. The first transition at that point whose mean Kane energy is 1 eV or more lies 2.97 eV higher.", "The polarisations' onsets lie close together: their spread, from where one reaches 1 per μm to where all do, is 0.06 eV.", "Up to 10 eV, the mean ε₂, smoothed by 0.1 eV, has 5 peaks, of which the lowest in energy and the most prominent are 1.3 at 2.9 eV, 1.6 at 3.5 eV, 4.2 at 5.0 eV and 4.7 at 6.3 eV.", "The mean index rises by 0.1472 from 656 to 486 nm, for an Abbe number of 8.0, which doesn't count, since the crystal absorbs at or near those wavelengths.", "Sunlight (AM1.5G) offers 5.5 mA/cm² above the band gap of 2.56 eV, of which a film 500 nm thick on a mirror, with no reflection at its front, absorbs 4.1 by direct transitions. With only the radiative loss of a perfect absorber with that gap, a film's efficiency would be 8.4%.", "The remaining notes are on the crystal's structure and ground state.", "The crystal's relaxation began in space group Amm2 with 8 atoms in the primitive cell, and didn't keep that symmetry.", "Against the structure on which the magnetic orders were first compared, the lowest one's relaxation shifts atoms by up to 0.07 Å."]}, "run_times": {"this_property": ["HSE06 single point with band energies (16 atoms, 24 k-points, bands at 5 k-points, spin-polarised): 66 s on 32 vCPUs (Intel Xeon).", "r²SCAN+U+rVV10 single point with independent-particle optics (16 atoms, 108 k-points, 168 bands, k·p interpolation between the k-points, spin-polarised): 6.1 min on 16 vCPUs (Intel Xeon).", "r²SCAN+U+rVV10 single point with independent-particle optics (16 atoms, 108 k-points, 1 k-point for the optics, 45 empty bands, spin-polarised): 2.0 min on 16 vCPUs (AMD EPYC).", "Together these used 2.7 vCPU-hours."]}}